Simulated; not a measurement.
{"formula": "Tl3Tm2SbS6", "space_group": "C2/m", "property": "refractive index and optical absorption", "method": {"name": "r²SCAN+rVV10 by independent particles, moved to HSE06's gap, without excitons, local fields, phonons or spin–orbit coupling", "program": "our DFT code", "known_error": "We have no test with 4f electrons held in the core, and in our tests on 54 other crystals with direct gaps over 1.2 eV, it missed the refractive index measured below the gap by 3% on average."}, "notes": ["If p, d or f levels of Tl and Sb form a band edge, spin–orbit coupling mixes them, which can shrink the spread between polarisations. The 4f electrons of Tm are held in the core, so every transition from or to them is missing, and the real crystal can absorb light below these onsets.", "The onsets share the error of HSE06's gap. In our tests on six semiconductors with 4f electrons in the core, HSE06's gap was narrower than the measured one, mostly an edge of absorption, by 0.35 eV on average and by up to 0.6.", "Coordinates of k are in the reciprocal axes of the conventional cell.", "The remaining notes are on the crystal's structure and ground state.", "Tm is calculated as trivalent, with its 4f electrons held in the core, so their moment and levels are left out. Its PAW file is pslibrary's, regenerated with an added f projector that was set by agreement with VASP.", "Tm's empty 4f level may really lie below the conduction band, and narrow the gap.", "Without spin–orbit coupling, a narrow gap in r²SCAN+rVV10 of a compound of Sb, Te, Hg or Tl can be too wide as well as too narrow.", "With spin–orbit coupling a gap in r²SCAN+rVV10 is usually too narrow, so it needn't be nearer the real one than the gap without.", "The ground state's values with spin–orbit coupling are our DFT code's without it, plus the changes that VASP finds in r²SCAN, since our DFT code can't add it with our PAW files that hold 4f electrons in the core."], "caution": "Some of these results are doubtful; see the notes after them.", "values": {"refractive_index_at_long_wavelengths": 3.0, "electronic_permittivity": 8.99, "refractive_index_at_589_nm": 3.57, "refractive_index_at_589_nm_by_polarisation": {"along b": 3.56, "at 35° from c": 3.55, "at 18° from a": 3.62}, "birefringence_at_long_wavelengths": 0.043, "birefringence_at_589_nm": 0.072, "abbe_number": null, "onset_of_direct_absorption_at_1_per_μm_eV": 1.78, "onset_above_band_gap_eV": 0.41, "onset_of_direct_absorption_at_10_per_μm_eV": 2.29, "direct_absorption_at_589_nm_per_μm": 7.2, "efficiency_of_an_ideal_solar_cell_0.5_μm_thick_by_direct_absorption_percent": 19.6}, "structure": {"cell": {"a": 6.851, "b": 11.872, "c": 7.759, "beta": 107.12}, "sites": [["Tl", "2a", 0, 0, 0], ["Tl", "4g", 0, 0.3335, 0], ["Tm", "4h", 0, 0.1666, 0.5], ["Sb", "2d", 0, 0.5, 0.5], ["S", "4i", 0.228, 0, 0.6987], ["S", "8j", 0.2353, 0.3309, 0.6985]], "relaxed_in": "r²SCAN+rVV10", "starting_structure": "a calculated one from the Alexandria database"}, "ground_state": {"method": "r²SCAN+rVV10", "program": "our DFT code", "energy_above_hull_meV_per_atom": 11, "magnetic_order_without_4f_moments": "none"}, "notes_on_the_results": {"notes": ["Every transition is moved up by 0.30 eV, which makes the least direct gap 1.74 eV, as in HSE06. The band gap in HSE06 is 1.37 eV, and without phonons nothing is absorbed between the two.", "The transition across r²SCAN+rVV10's least direct gap, at the zone-boundary point k = (0, 1, 0), is allowed: its Kane energy 2|p|²/m is 1.97 eV, as a mean over polarisations.", "Some polarisation reaches 1 per μm at 1.74 eV, and at 1.95 eV all of them do, a spread of 0.21 eV. The first polarisation lies at 14° from a and the last nearly perpendicular to the ab plane, 81° apart.", "Up to 9 eV, the mean ε₂, smoothed by 0.1 eV, has a peak of 14 at 5.1 eV.", "Light of 589 nm lies above the direct gap, so the index there is the real part of a complex one, which we haven't tested and which can change fast with the wavelength. The mean index doesn't rise from 656 nm to 486, where it is 3.56 and 3.53, so it has no Abbe number.", "Sunlight (AM1.5G) offers 34.0 mA/cm² above the band gap of 1.37 eV, of which a film 500 nm thick on a mirror, with no reflection at its front, absorbs 20.1 by direct transitions. With only the radiative loss of a perfect absorber with that gap, a film's efficiency would be 19.6%. With so indirect a gap a real film also absorbs with a phonon's help, as silicon does, and could be far more efficient.", "Spin–orbit coupling, which is left out, narrows the least direct gap by an estimated 0.11 eV, and may move the onsets by as much.", "The remaining notes are on the crystal's structure and ground state.", "The ground state's band edges weren't searched for again with spin–orbit coupling, so its gap with that may be too wide."]}, "run_times": {"this_property": ["Our DFT code, HSE06 single point with band energies (12 atoms, 48 k-points, bands at 2 k-points): 2.0 min on 16 vCPUs (Intel Xeon).", "Our DFT code, r²SCAN+rVV10 single point with independent-particle optics (12 atoms, 4×4×4 k-mesh, 122 bands, k·p interpolation between the k-points): 2.0 min on 4 vCPUs (Intel Xeon).", "Our DFT code, r²SCAN+rVV10 single point with independent-particle optics (12 atoms, 4×4×4 k-mesh, 1 k-point for the optics, 29 empty bands): 66 s on 4 vCPUs (Intel Xeon).", "Together these used 45 vCPU-minutes."]}}